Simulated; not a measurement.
{"formula": "YRh3Ge2", "space_group": "Imma", "property": "optical response and colour of a metal", "method": {"name": "r²SCAN", "program": "dft", "known_error": "In our tests on 21 metals, its reflectance near 633 nm missed the measured one by 4 percentage points in the median, but by 19 to 28 in copper, TiN and AuAl₂, and in an earlier test by 38 in VN."}, "notes": ["The spectrum is that of independent particles, without local fields or spin–orbit coupling. The free electrons' damping isn't calculated, but taken as 0.1 eV. The transitions between bands are smeared by 0.1 eV, and their lifetimes, which would smooth peaks and dips, are left out.", "A reflectance is a flat surface's at normal incidence, and the colour is that of its mirror reflection in daylight. They and ε are means over polarisations. The film is free-standing and has that mean ε, and the sunlight is AM1.5G. The sphere is far smaller than the wavelength, and a value for a range is a mean over photon energy.", "The lowest plasmon is taken as the first energy at which ε₁ rises through zero with an ε₂ under 2, or under 5 if that zero is sharp. The strongest peak of energy loss can lie far higher. Over 8 eV ε₁ often grazes zero, so the plasmon can be many eV wide, and another zero could have counted. Its energy hasn't been tested against measurement."], "structure": {"cell": {"a": 7.392, "b": 9.67, "c": 5.605}, "sites": [["Y", "4e", 0, 0.25, 0.7025], ["Rh", "4c", 0.25, 0.25, 0.25], ["Rh", "8f", 0.2826, 0, 0], ["Ge", "8h", 0, 0.0807, 0.2004]], "relaxed_in": "r²SCAN", "starting_structure": "a guess, made by putting other elements into another crystal's structure, and relaxing or resizing it with learned potentials"}, "values": {"unscreened_plasma_energy_of_free_electrons_eV": 2.41, "least_unscreened_plasma_energy_over_polarisations_eV": 1.5, "polarisation_of_plasmon_and_onset": "along a", "lowest_plasmon_eV": 18.2, "interband_onset_eV": null, "reflectance_percent": {"450 nm": 43, "550 nm": 54, "633 nm": 59, "650 nm": 59}, "permittivity_at_633_nm": {"ε1": -3.7, "ε2": 21}, "interband_ε2": {"0.5 eV": 48, "0.75 eV": 51, "1 eV": 40, "1.25 eV": 34, "1.5 eV": 30, "2 eV": 20, "3 eV": 11, "5 eV": 7.7}, "plasmonic_quality_−ε1/ε2_at_633_nm": 0.18, "colour_CIELAB": {"L*": 78, "a*": 2, "b*": 11, "C*": 11}, "sunlight_absorbed_by_an_opaque_piece_percent": 44, "daylight_through_a_10_nm_film_percent": 29, "width_of_hyperbolic_range_eV": 0.0, "absorption_of_a_small_sphere_in_water_um2_per_um3": {"400 to 700 nm": 17, "700 to 1350 nm": 4.2}, "mean_interband_ε2_from_800_to_2500_nm": 41}, "ground_state": {"method": "r²SCAN", "program": "dft", "energy_above_hull_meV_per_atom": 0, "magnetic_order": "none"}, "notes_on_the_results": {"notes": ["The free electrons' plasma energy is 2.41 eV (3.5 along a, 1.7 along b and 1.5 along c). The plasmon is given for light polarised along a, where the crystal conducts best. That polarisation's ε₁ first rises through zero at 0.70 eV, but with an ε₂ of 71 that is too damped to count as a plasmon. The lowest zero that is sharp, or has little loss, is the plasmon at 18.20 eV.", "For light polarised along a, the ε₂ of the transitions between bands is already over 1 at 0.3 eV, the lowest energy that is looked at, so no onset is given. A clear window, in which it stays under 1 just above the plasmon, is looked for only where the plasmon lies under 5 eV.", "At 633 nm, by axis, ε is −14 + 23i along a, −4.4 + 19i along b and 7.0 + 20i along c. Depending on the polarisation, it reflects 69% along a, 58% along b and 50% along c, a contrast of 19 points.", "The absorption of a small sphere of it in water has no strong, clear peak between 0.5 and 5 eV, but rises to 54 μm² per μm³ by 5 eV. The sphere's plasmon needs ε₁ near −3.5 and a small ε₂.", "From 4.02 eV to 6.73 eV, ε₁ is negative for one polarisation and positive for another, and that is the widest of several such stretches. But to count as hyperbolic it has to be larger in size than ε₂ in both, and no such range is 0.05 eV wide. Within that stretch it comes nearest at 4.97 eV, where ε is −2.0 + 7.6i along a, 1.9 + 8.3i along b and 2.1 + 7.7i along c."]}, "run_times": {"this_property": ["r²SCAN single point with independent-particle optics (12 atoms, 360 k-points, 191 bands, k·p interpolation between the k-points): 3.6 min on 4 vCPUs (Intel Xeon)."]}}